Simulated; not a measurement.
{"series": "Permittivity and gap: perovskite CaHfO₃, as a (hkl) film at −2% biaxial strain", "what_changes": "the film's plane", "about": "These values are gathered from the members' own records, and the series may have further members that aren't given here. A pair of members is compared in the methods that have both. The methods disagree on it if two put it in opposite orders, each by more than any stated margin, and it's otherwise too close to tell if one is within that margin. Signs are counted likewise. A percentage is null where the mean size is within the margin. Agreement between methods doesn't show that they're right.", "quantities": [{"quantity": "1000 over the static permittivity normal to the film", "methods_and_checks": ["DFT in VASP at 0 K, in small ordered cells, from structures that the learned potential PET-MAD proposed. Each functional has its own relaxations. A ferroelectric cell's permittivity is that of one frozen domain. So a dopant or strain that makes it more polar can lower it here, and yet raise it at room temperature, by bringing the Curie point nearer. No such permittivity has a check against measurements. Of the checks against measurements that bear on such cells, r²SCAN+rVV10 passed 2 and missed 1, as the members' records say."], "members": [{"member": "(001)", "r²SCAN+rVV10": 36.7, "PBEsol": 33.2, "LDA": 35.4}, {"member": "(110)", "r²SCAN+rVV10": 42.6, "PBEsol": 39.3, "LDA": 41.9}, {"member": "(111)", "r²SCAN+rVV10": 35.9, "PBEsol": 31.9, "LDA": 34.0}], "agreement": {"margin": 0.5, "all methods": {"on_each_member's_sign": {"agree": 3, "disagree": 0}, "on_each_pair's_order": {"agree": 3, "disagree": 0}}, "PBEsol against r²SCAN+rVV10": {"on_each_member's_sign": {"agree": 3, "disagree": 0}, "on_each_pair's_order": {"agree": 3, "disagree": 0}, "mean_difference": -3.6, "mean_absolute_difference_as_percent_of_the_mean_size": 9.4, "mean_absolute_difference_in_changes_between_members_as_percent_of_their_mean_size": 10.4}, "LDA against r²SCAN+rVV10": {"on_each_member's_sign": {"agree": 3, "disagree": 0}, "on_each_pair's_order": {"agree": 3, "disagree": 0}, "mean_difference": -1.3, "mean_absolute_difference_as_percent_of_the_mean_size": 3.4, "mean_absolute_difference_in_changes_between_members_as_percent_of_their_mean_size": 17.9}}}, {"quantity": "1000 over the mean static permittivity", "methods_and_checks": ["DFT in VASP at 0 K, in small ordered cells, from structures that the learned potential PET-MAD proposed. Each functional has its own relaxations. A ferroelectric cell's permittivity is that of one frozen domain. So a dopant or strain that makes it more polar can lower it here, and yet raise it at room temperature, by bringing the Curie point nearer. No such permittivity has a check against measurements. Of the checks against measurements that bear on such cells, r²SCAN+rVV10 passed 2 and missed 1, as the members' records say."], "members": [{"member": "(001)", "r²SCAN+rVV10": 39.9, "PBEsol": 35.9, "LDA": 37.5}, {"member": "(110)", "r²SCAN+rVV10": 41.6, "PBEsol": 37.7, "LDA": 39.7}, {"member": "(111)", "r²SCAN+rVV10": 40.2, "PBEsol": 36.1, "LDA": 38.1}], "agreement": {"margin": 0.5, "all methods": {"on_each_member's_sign": {"agree": 3, "disagree": 0}, "on_each_pair's_order": {"agree": 2, "disagree": 0, "too_close_to_tell": 1}}, "PBEsol against r²SCAN+rVV10": {"on_each_member's_sign": {"agree": 3, "disagree": 0}, "on_each_pair's_order": {"agree": 2, "disagree": 0, "too_close_to_tell": 1}, "mean_difference": -4.0, "mean_absolute_difference_as_percent_of_the_mean_size": 9.9, "mean_absolute_difference_in_changes_between_members_as_percent_of_their_mean_size": 11.8}, "LDA against r²SCAN+rVV10": {"on_each_member's_sign": {"agree": 3, "disagree": 0}, "on_each_pair's_order": {"agree": 2, "disagree": 0, "too_close_to_tell": 1}, "mean_difference": -2.13, "mean_absolute_difference_as_percent_of_the_mean_size": 5.3, "mean_absolute_difference_in_changes_between_members_as_percent_of_their_mean_size": 29.4}}}, {"quantity": "the permittivity between fields of ±1 MV/cm normal to the film", "methods_and_checks": ["DFT in VASP at 0 K, in small ordered cells, from structures that the learned potential PET-MAD proposed. Each functional has its own relaxations. For such cells it has no check against measurements."], "members": [{"member": "(001)", "r²SCAN+rVV10": 27.2, "PBEsol": 30.1, "LDA": 28.3}, {"member": "(110)", "r²SCAN+rVV10": 23.4, "PBEsol": 25.4, "LDA": 23.9}, {"member": "(111)", "r²SCAN+rVV10": 27.7, "PBEsol": 31.3, "LDA": 29.4}], "agreement": {"margin": 0.8, "all methods": {"on_each_member's_sign": {"agree": 3, "disagree": 0}, "on_each_pair's_order": {"agree": 2, "disagree": 0, "too_close_to_tell": 1}}, "PBEsol against r²SCAN+rVV10": {"on_each_member's_sign": {"agree": 3, "disagree": 0}, "on_each_pair's_order": {"agree": 2, "disagree": 0, "too_close_to_tell": 1}, "mean_difference": 2.83, "mean_absolute_difference_as_percent_of_the_mean_size": 10.9, "mean_absolute_difference_in_changes_between_members_as_percent_of_their_mean_size": 37.2}, "LDA against r²SCAN+rVV10": {"on_each_member's_sign": {"agree": 3, "disagree": 0}, "on_each_pair's_order": {"agree": 2, "disagree": 0, "too_close_to_tell": 1}, "mean_difference": 1.1, "mean_absolute_difference_as_percent_of_the_mean_size": 4.2, "mean_absolute_difference_in_changes_between_members_as_percent_of_their_mean_size": 27.9}}}, {"quantity": "the gap, in eV", "methods_and_checks": ["DFT in VASP at 0 K, in small ordered cells, from structures that the learned potential PET-MAD proposed. Each functional has its own relaxations, but for the hybrids and any G₀W₀, which are on the r²SCAN+rVV10 structures. Of the checks against measurements that bear on such cells, HSE06 passed 1 and missed none, as the members' records say."], "members": [{"member": "(001)", "r²SCAN+rVV10": 5.03, "PBEsol": 4.42, "LDA": 4.39, "HSE06": 6.16, "dielectric-dependent hybrid": 6.68}, {"member": "(110)", "r²SCAN+rVV10": 5.03, "PBEsol": 4.42, "LDA": 4.38, "HSE06": 6.15, "dielectric-dependent hybrid": 6.67}, {"member": "(111)", "r²SCAN+rVV10": 4.98, "PBEsol": 4.37, "LDA": 4.34, "HSE06": 6.11, "dielectric-dependent hybrid": 6.62}], "agreement": {"margin": 0.02, "all methods": {"on_each_member's_sign": {"agree": 3, "disagree": 0}, "on_each_pair's_order": {"agree": 2, "disagree": 0, "too_close_to_tell": 1}}, "PBEsol against r²SCAN+rVV10": {"on_each_member's_sign": {"agree": 3, "disagree": 0}, "on_each_pair's_order": {"agree": 2, "disagree": 0, "too_close_to_tell": 1}, "mean_difference": -0.61, "mean_absolute_difference_as_percent_of_the_mean_size": 12.2, "mean_absolute_difference_in_changes_between_members_as_percent_of_their_mean_size": 0.0}, "LDA against r²SCAN+rVV10": {"on_each_member's_sign": {"agree": 3, "disagree": 0}, "on_each_pair's_order": {"agree": 2, "disagree": 0, "too_close_to_tell": 1}, "mean_difference": -0.643, "mean_absolute_difference_as_percent_of_the_mean_size": 12.8, "mean_absolute_difference_in_changes_between_members_as_percent_of_their_mean_size": 20.0}, "HSE06 against r²SCAN+rVV10": {"on_each_member's_sign": {"agree": 3, "disagree": 0}, "on_each_pair's_order": {"agree": 2, "disagree": 0, "too_close_to_tell": 1}, "mean_difference": 1.13, "mean_absolute_difference_as_percent_of_the_mean_size": 22.5, "mean_absolute_difference_in_changes_between_members_as_percent_of_their_mean_size": 20.0}, "dielectric-dependent hybrid against r²SCAN+rVV10": {"on_each_member's_sign": {"agree": 3, "disagree": 0}, "on_each_pair's_order": {"agree": 2, "disagree": 0, "too_close_to_tell": 1}, "mean_difference": 1.64, "mean_absolute_difference_as_percent_of_the_mean_size": 32.8, "mean_absolute_difference_in_changes_between_members_as_percent_of_their_mean_size": 20.0}}}]}